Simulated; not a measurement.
{"formula": "PdBr2", "space_group": "C2/c", "property": "Seebeck coefficient against doping and temperature", "of": {"carriers": "electrons"}, "method": {"name": "Boltzmann equation at a constant relaxation time, on HSE06's bands with spin–orbit coupling, as our own script fitted them to its levels and r²SCAN's", "program": "The DFT code and BoltzTraP2 26.3.1", "known_error": "In our tests on 16 doped crystals with gaps under 1 eV in r²SCAN, it missed 66 measured coefficients by 20 μV/K in the median, and nine in ten by under 70."}, "notes": ["BoltzTraP2 interpolated the bands from 515 k-points that symmetry leaves distinct, and misses further points near the edges by about 1 meV.", "Each mass is that of one parabolic band with as many electrons and the same conductivity or Seebeck coefficient.", "The values without an axis are for grains of all orientations side by side. In so low a symmetry the axes are the conductivity's principal ones, which are found anew at each doping and temperature.", "While one sign of carrier conducts, the coefficient depends on how the relaxation time changes with energy, and not on its length. The second set of values has scattering in proportion to the density of states, which in doped crystals missed measurements by more, nearly always falling short, and sometimes had the wrong sign.", "Doping only moves the Fermi level in the static crystal's bands, which is crude at 10²¹ per cm³. Phonon drag and polarons are left out, and whether the crystal can be so doped or so heated isn't calculated.", "The remaining notes are on the crystal's structure and ground state.", "A real form can lie above another if it is made at high pressure or temperature. DFT can also misrank two forms, as r²SCAN puts rutile above anatase, and hcp Co above bcc."], "caution": "Some of these results are doubtful; see the notes after them.", "structure": {"cell": {"a": 12.845, "b": 3.918, "c": 6.519, "beta": 101.43}, "sites": [["Pd", "4a", 0, 0, 0], ["Br", "8f", 0.1327, 0.188, 0.3019]], "relaxed_in": "r²SCAN+rVV10", "starting_structure": "a measured one from the Crystallography Open Database"}, "values": {"net_doping_per_cm3": [1e+18, 1e+19, 1e+20, 1e+21], "seebeck_coefficient_microvolt_per_K": {"300 K": [-531, -334, -155, -56], "600 K": [-639, -441, -252, -107], "900 K": [-707, -509, -315, -146]}, "seebeck_coefficient_with_scattering_by_density_of_states_microvolt_per_K": {"300 K": [-475, -279, -103, -17], "600 K": [-568, -370, -181, -37], "900 K": [-627, -429, -235, -68]}, "seebeck_coefficient_by_axis_microvolt_per_K": {"best conducting": {"300 K": [-530, -333, -153, -58], "600 K": [-639, -441, -252, -110], "900 K": [-709, -511, -317, -150]}, "second": {"300 K": [-534, -337, -158, -54], "600 K": [-640, -442, -252, -100], "900 K": [-703, -505, -310, -136]}, "third": {"300 K": [-528, -332, -153, -53], "600 K": [-635, -438, -248, -112], "900 K": [-708, -510, -317, -154]}}, "conductivity_over_relaxation_time_1e18_per_ohm_m_s": {"300 K": [0.042, 0.42, 3.9, 32], "600 K": [0.036, 0.36, 3.5, 29], "900 K": [0.031, 0.31, 3.0, 26]}, "conductivity_over_relaxation_time_by_axis_1e18_per_ohm_m_s": {"best conducting": {"300 K": [0.075, 0.75, 6.9, 57], "600 K": [0.064, 0.64, 6.2, 53], "900 K": [0.055, 0.55, 5.4, 47]}, "second": {"300 K": [0.042, 0.41, 3.9, 33], "600 K": [0.036, 0.36, 3.5, 29], "900 K": [0.031, 0.31, 3.0, 25]}, "third": {"300 K": [0.009, 0.089, 0.82, 6.1], "600 K": [0.0075, 0.075, 0.72, 5.8], "900 K": [0.0064, 0.064, 0.62, 5.3]}}, "undoped_seebeck_coefficient_microvolt_per_K": {"900 K": -590}, "undoped_seebeck_coefficient_with_scattering_by_density_of_states_microvolt_per_K": {"900 K": -653}, "undoped_seebeck_coefficient_by_axis_microvolt_per_K": {"best conducting": {"900 K": -907}, "second": {"900 K": -762}, "third": {"900 K": 560}}, "undoped_conductivity_over_relaxation_time_1e18_per_ohm_m_s": {"900 K": 0.0001}, "undoped_conductivity_over_relaxation_time_by_axis_1e18_per_ohm_m_s": {"best conducting": {"900 K": 0.00016}, "second": {"900 K": 9.5e-05}, "third": {"900 K": 5.8e-05}}, "undoped_carriers_of_each_sign_per_cm3": {"900 K": 2500000000000000.0}, "fermi_level_above_the_conduction_band_bottom_eV": {"300 K": [-0.1, -0.04, 0.04, 0.21], "600 K": [-0.25, -0.13, 0.0, 0.19], "900 K": [-0.44, -0.26, -0.08, 0.15]}, "conductivity_mass_in_electron_masses": {"300 K": [0.67, 0.68, 0.73, 0.88], "600 K": [0.78, 0.78, 0.81, 0.96], "900 K": [0.91, 0.92, 0.94, 1.1]}, "seebeck_mass_in_electron_masses": {"300 K": [1.3, 1.3, 1.4, 1.9], "600 K": [1.5, 1.5, 1.6, 2.0], "900 K": [1.7, 1.7, 1.8, 2.0]}, "highest_power_factor_over_relaxation_time_1e10_W_per_m_K2_s": {"300 K": 10, "600 K": 34, "900 K": 54}, "doping_at_that_power_factor_per_cm3": {"300 K": 6e+20, "600 K": 9e+20, "900 K": 1e+21}, "seebeck_coefficient_at_that_power_factor_microvolt_per_K": {"300 K": -74, "600 K": -114, "900 K": -148}, "with_a_coefficient_of_at_least_100_microvolt_per_K": {"highest_power_factor_over_relaxation_time_1e10_W_per_m_K2_s": {"300 K": 9.9}, "doping_at_that_power_factor_per_cm3": {"300 K": 3e+20}, "seebeck_coefficient_at_that_power_factor_microvolt_per_K": {"300 K": -101}}, "gap_of_these_bands_eV": 1.84}, "ground_state": {"method": "r²SCAN+rVV10", "program": "dft", "energy_above_hull_meV_per_atom": 21, "magnetic_order": "none"}, "notes_on_the_results": {"notes": ["The bands are r²SCAN's, corrected by a fit to HSE06's own levels at 60 k-points. Near the edges the fit misses a point that is left out of it by about 6 meV, on average.", "The bands have a gap of 1.84 eV, against a gap of 0.77 eV in r²SCAN with spin–orbit coupling.", "Within 0.3 eV of their bottom, the conduction bands have minima at a point near k = (0.85, 0, −0.53) (2 valleys). Here k is in the reciprocal axes of the conventional cell. Valleys with a barrier of under 15 meV between them count as one.", "The undoped values hang on the gap, and the coefficient above all on the assumption that electrons and holes have the same relaxation time. At 900 K they hold only for a perfect crystal, since a real one's defects can outnumber so few carriers. At 900 K the coefficient can be tens of μV/K off, since the sums count no state over 18 kT from the Fermi level. At 300 and 600 K the gap is too wide for the sums to give them.", "The highest power factor is sought among the dopings of 10¹⁷ to 10²¹ per cm³ that give the coefficient the carriers' own sign, and leave the Fermi level within 0.5 eV of the gap. At 300 K its coefficient is under 100 μV/K in size, so the carriers' own conduction of heat would leave a poor thermoelectric.", "The remaining notes are on the crystal's structure and ground state.", "The crystal lies 21 meV per atom above another structure of this formula, one built by analogy with a form of PdI₂, in space group P2_1/c.", "In our tests on compounds of Rh, Ir, Pd, Pt or Au with oxygen or a halogen, so narrow a gap in r²SCAN+rVV10 was typically 45 to 65% narrower than HSE06's, which may itself be too wide."]}, "run_times": {"this_property": ["r²SCAN single point, 2 runs (6 atoms): 5 s (72 k-points) and 10 s (240 k-points) on 4 vCPUs (AMD EPYC).", "r²SCAN single point with band energies (6 atoms, 128 k-points, bands at 226 k-points): 7 s on 16 vCPUs (AMD EPYC).", "r²SCAN single point with band energies, 2 runs (6 atoms, 128 k-points): 9 s (bands at 40 k-points) and 9 s (bands at 15 k-points) on 4 vCPUs (AMD EPYC).", "r²SCAN+SOC single point with band energies, 8 runs (6 atoms, 128 k-points): from 8 s (bands at 10 k-points) to 20 s (bands at 182 k-points) on 16 vCPUs (AMD EPYC), summing to 1.8 min.", "Gaussian-process model of a hybrid's correction to the bands, 3 runs: 3 to 4 s each on 4 vCPUs (Intel Xeon), summing to 10 s.", "HSE06+SOC single point with band energies, 2 runs (6 atoms, 36 k-points, light settings): 58 s (bands at 20 k-points) and 70 s (bands at 27 k-points) on 16 vCPUs (AMD EPYC).", "BoltzTraP2, band interpolation and Boltzmann transport (6 atoms, 8 bands, 515 irreducible k-points): 29 s on 4 vCPUs (Intel Xeon).", "BoltzTraP2, band interpolation and search for valleys (6 atoms, 8 bands, 515 irreducible k-points): 31 s on 4 vCPUs (AMD EPYC).", "Together these used 71 vCPU-minutes."]}}